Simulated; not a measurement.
{"formula": "Sc5NiPd2", "space_group": "Pbam", "property": "electric field gradients and quadrupole couplings", "method": {"name": "r²SCAN", "program": "our DFT code", "known_error": "In our tests on 74 crystals, 83 quadrupole couplings of various elements lay typically 10% from the measured ones, and within 25% four times in five, though small ones can be far off."}, "notes": ["The gradients are for atoms at rest. Vzz is the tensor's principal value of largest size. A coupling is the size of eQVzz/h, for the isotope's tabulated quadrupole moment Q (Stone, IAEA, INDC(NDS)-0833, 2021). A site's number counts its element's sites in the structure's order.", "The gradient at Pd is what is left of large parts that cancel. In our repeats of gradients over 0.3 × 10²¹ V/m² that passed our other checks, our DFT code's and VASP's sizes differed by over a quarter at 3 of 36 sites of Pd and 12 of 55 of Pt.", "The gradient at Ni is less sure than the known error says. In our repeats of gradients over 0.3 × 10²¹ V/m² that passed our other checks, our DFT code's and VASP's sizes differed by over a quarter at 17 of 48 sites of Ni and 12 of 44 of Ir, against 4% of all others."], "caution": "Some of these results are doubtful; see the notes after them.", "values": {"sites": {"Sc1": {"Vzz_1e21_V_per_m2": 2.06, "asymmetry": 0.01, "Vzz_axis": "at 85° to its shortest bond (to Pd)", "isotope": "45Sc", "quadrupole_coupling_size_MHz": 10.9, "highest_NQR_line_MHz": 2.34}, "Sc2": {"Vzz_1e21_V_per_m2": 1.78, "asymmetry": 0.61, "Vzz_axis": "at 14° to its shortest bond (to Ni)", "isotope": "45Sc", "quadrupole_coupling_size_MHz": 9.44, "highest_NQR_line_MHz": 1.94}, "Sc3": {"Vzz_1e21_V_per_m2": 0.69, "asymmetry": 0.27, "Vzz_axis": "towards a neighbouring Pd", "isotope": "45Sc", "quadrupole_coupling_size_MHz": 3.65, "highest_NQR_line_MHz": 0.777}, "Ni": {"Vzz_1e21_V_per_m2": 7.53, "asymmetry": 0.35, "isotope": "61Ni", "quadrupole_coupling_size_MHz": 29.5, "highest_NQR_line_MHz": 15.0}, "Pd": {"Vzz_1e21_V_per_m2": 7.64, "asymmetry": 0.55, "isotope": "105Pd", "quadrupole_coupling_size_MHz": 122, "highest_NQR_line_MHz": 34.8}}}, "structure": {"cell": {"a": 6.196, "b": 10.843, "c": 4.55}, "sites": [["Sc", "2a", 0, 0, 0], ["Sc", "4g", 0.1499, 0.2882, 0], ["Sc", "4h", 0.1731, 0.5979, 0.5], ["Ni", "2c", 0, 0.5, 0], ["Pd", "4h", 0.0991, 0.8559, 0.5]], "relaxed_in": "r²SCAN", "starting_structure": "a calculated one from the Alexandria database"}, "ground_state": {"method": "r²SCAN", "program": "our DFT code", "energy_above_hull_meV_per_atom": 50, "magnetic_order": "none"}, "notes_on_the_results": {"notes": ["At Ni and Pd, a coarser mesh of k-points may change the gradient by up to a quarter, or by 0.04 × 10²¹ V/m² where it is small."]}, "run_times": {"this_property": ["Our DFT code, r²SCAN single point with electric field gradients, 2 runs (16 atoms): 25 s (288 k-points) and 37 s (630 k-points) on 16 vCPUs (Intel Xeon)."]}}